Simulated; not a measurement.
{"material": "BaSi₆ on InAlAs₂(110)", "family": "metallic compounds on III–V and II–VI semiconductors", "design": {"semiconductor": "InAlAs2", "face": "(110)", "contact": "BaSi6"}, "name": "BaSi₆ on InAlAs₂(110)", "semiconductor": "InAlAs2", "semiconductor_face": "(110)", "contact": "BaSi6", "contact_structure": "relaxed from COD 8103027", "contact_space_group": "Cmcm", "spin": "none, so any magnetic order is left out", "terminating_element": null, "segregated_element": null, "method": "Periodic cells of alternating semiconductor and contact, each with two interfaces and its own orientation of the contact, which takes the strain. The learned potential PET-MAD chose each cell's endings and arrangement. Our DFT code then relaxed all but the semiconductor's middle in r²SCAN (PAW, 480 eV). A barrier joins r²SCAN's Fermi level to the bulk's HSE06 band edges through the electrostatic potential in that middle, with spin–orbit coupling in the valence edge. It and the interface energy are means of the cell's two interfaces. The interface energy is against the bulk semiconductor and the strained contact, whose strain energy is the learned potential's, at the chemical potentials given, which are in the middle of any range that is left free, and against the pure element for any added atoms. That with no reservoir has each cell at the potentials that favour it least, of those that the two crystals allow with the difference between the two mixed elements held as given. A relaxation has settled once its forces are under 0.12 eV/Å and the next step promises under 0.03 eV, or once they are under 0.35 eV/Å and two steps have gained under 0.03 eV.", "check_against_measurements": {"summary": "This method failed its comparison with measurements on such contacts. Against 47 published barriers of cleanly laid contacts on III–V crystals, nearly all pure metals and two on an antimony-covered face, it was 0.30 eV off (root mean square), and 0.19 eV too low on average. The difference between two contacts on one crystal was 0.22 eV off, which is worse than the 0.17 eV of predicting none, though the difference between two semiconductors under one metal did beat that. These compounds, the ordered alloys and interface energies are unchecked. So these values are this method's, and aren't known to be a real contact's.", "properties": {}}, "notes": ["arsenic's chemical potential is against its layers as r²SCAN relaxed them, which lie much further apart than in grey arsenic", "every interface is clean and at 0 K; the search lets the outer 3 to 4 Å of each crystal mix, which for a reactive metal can take up most or all of the contact, as that may be only 11 Å thick", "the search is short and can miss the lowest arrangement, and the barriers have no image lowering or band bending", "the k-mesh is shifted to leave out the zone's centre, so states at a band's very edge aren't sampled; a negative barrier means that the Fermi level lies in the band, and its size is rough", "VASP supplied the band edges' small steps from the k-mesh to the true extrema, and the spin–orbit shift", "the two mixed elements' chemical potentials differ as the energies of formation of InAs and AlAs do, or as nearly as the contact allows", "InAlAs₂ is an ordered crystal, which stands for the alloy with equal parts"], "caution": "Some of these results are doubtful; see the notes after them.", "electron_barrier_eV": 0.47, "hole_barrier_eV": 0.89, "hse06_band_gap_eV": 1.36, "interface_energy_J_per_m2": -0.23, "interface_energy_with_no_reservoir_J_per_m2": 0.02, "values_are": "means over the cells", "cells_without_a_result": 0, "barrier_standard_error_eV": 0.14, "barrier_standard_error_is": "from the 0.14 eV by which such a contact's cells usually scatter", "chemical_potentials_against_the_elements_eV": {"In": -0.37, "Al": -0.85, "As": -0.37, "Ba": -0.32, "Si": -0.05}, "cells": [{"contact_face": "(001)", "contact_strains_percent": [4.8, 0.4], "area_angstrom2": 73.6, "formula": "Al18As40Ba11In20Si36", "electron_barrier_eV": 0.47, "hole_barrier_eV": 0.89, "interface_energy_J_per_m2": -0.23, "rough_electron_barriers_at_the_semiconductors_upper_and_lower_faces_from_the_field_in_its_middle_eV": [0.34, 0.59], "k_mesh": [4, 2, 1], "largest_force_eV_per_angstrom": 0.114, "relaxation_settled": true, "thickest_mixed_layer_angstrom": 1.0, "contact_atoms": 47, "contact_atoms_over_3.6_angstrom_from_the_semiconductors": 37, "structure_from_the_learned_potential": {"lattice_angstrom": [[0.0, 5.901, 0.0], [-12.467, 0.0, 0.0], [-1.635, 1.208, 42.883]], "species": ["Si", "Si", "Si", "Si", "Si", "Si", "Si", "Si", "Si", "Ba", "Ba", "Ba", "Ba", "As", "As", "As", "In", "In", "As", "Al", "Al", "As", "Al", "As", "As", "As", "As", "In", "In", "In", "Al", "Al", "Al", "As", "As", "As", "As", "As", "As", "In", "In", "In", "Al", "As", "Al", "As", "Al", "As", "As", "As", "As", "In", "In", "In", "Al", "As", "Al", "As", "Al", "As", "As", "As", "As", "In", "In", "In", "Al", "As", "Al", "As", "Al", "As", "As", "As", "As", "In", "In", "In", "Al", "As", "Al", "Al", "As", "As", "In", "As", "As", "In", "As", "In", "Ba", "As", "Ba", "Ba", "Ba", "Si", "Si", "Si", "Si", "Si", "Si", "Si", "Si", "Si", "Si", "Si", "Si", "Si", "Si", "Si", "Si", "Si", "Si", "Ba", "Ba", "Ba", "Si", "Si", "Si", "Si", "Si", "Si", "Si", "Si", "Si"], "cartesian_positions_angstrom": [[-8.618, 5.046, -18.698], [-0.788, 2.636, -18.351], [-4.612, 0.758, -18.415], [-7.753, 2.798, -18.055], [-11.74, 0.88, -17.933], [-3.914, 4.287, -17.848], [-9.365, 1.077, -17.362], [-5.518, 2.615, -17.022], [-1.932, 3.691, -16.642], [-10.962, 4.076, -16.432], [-6.633, 5.612, -15.889], [-2.196, 0.614, -15.556], [-10.359, 1.62, -14.078], [-4.263, 4.783, -13.594], [-12.244, 4.776, -13.568], [-8.597, 4.445, -13.582], [-2.002, 3.478, -13.548], [-6.314, 3.172, -13.331], [-2.023, 1.447, -11.673], [-4.132, 5.991, -11.466], [-12.382, 5.89, -11.385], [-6.301, 1.288, -11.52], [-8.412, 5.732, -11.418], [-10.342, 1.292, -11.161], [-4.145, 4.584, -9.41], [-0.042, 4.54, -9.323], [-8.253, 4.516, -9.29], [-2.093, 2.932, -9.448], [-6.206, 2.916, -9.394], [-10.381, 2.997, -9.236], [-4.143, 5.882, -7.286], [-0.024, 5.907, -7.266], [-8.294, 5.916, -7.258], [-2.094, 1.365, -7.318], [-6.204, 1.345, -7.287], [-10.393, 1.326, -7.221], [-8.311, 4.554, -5.194], [-4.156, 4.554, -5.194], [0.0, 4.554, -5.194], [-10.389, 2.951, -5.194], [-6.233, 2.951, -5.194], [-2.078, 2.951, -5.194], [-8.311, 0.0, -3.117], [-10.389, 1.348, -3.117], [-4.156, 0.0, -3.117], [-6.233, 1.348, -3.117], [0.0, 0.0, -3.117], [-2.078, 1.348, -3.117], [-8.311, 4.554, -1.039], [-4.156, 4.554, -1.039], [0.0, 4.554, -1.039], [-10.389, 2.951, -1.039], [-6.233, 2.951, -1.039], [-2.078, 2.951, -1.039], [-8.311, 0.0, 1.039], [-10.389, 1.348, 1.039], [-4.156, 0.0, 1.039], [-6.233, 1.348, 1.039], [0.0, 0.0, 1.039], [-2.078, 1.348, 1.039], [-8.311, 4.554, 3.117], [-4.156, 4.554, 3.117], [0.0, 4.554, 3.117], [-10.389, 2.951, 3.117], [-6.233, 2.951, 3.117], [-2.078, 2.951, 3.117], [-8.311, 0.0, 5.194], [-10.389, 1.348, 5.194], [-4.156, 0.0, 5.194], [-6.233, 1.348, 5.194], [0.0, 0.0, 5.194], [-2.078, 1.348, 5.194], [-12.422, 4.55, 7.259], [-4.209, 4.551, 7.278], [-8.312, 4.592, 7.305], [-2.087, 3.022, 7.173], [-10.327, 2.924, 7.305], [-6.295, 2.921, 7.302], [-12.373, 5.949, 9.296], [-2.131, 1.288, 9.249], [-4.341, 5.919, 9.347], [-8.279, 5.815, 9.478], [-10.322, 1.375, 9.452], [-6.312, 1.427, 9.451], [-2.207, 3.579, 10.481], [-12.46, 4.577, 11.346], [-4.256, 4.696, 11.533], [-10.234, 3.065, 11.498], [-8.187, 4.654, 11.653], [-6.234, 2.716, 11.84], [-1.892, 0.883, 12.564], [-11.169, 1.613, 13.65], [-7.979, 0.799, 14.372], [-4.214, 3.313, 14.722], [-12.088, 4.64, 14.716], [-2.701, 6.075, 15.873], [-7.043, 3.912, 15.898], [-11.075, 1.958, 16.013], [-5.136, 5.983, 16.625], [-9.339, 3.831, 16.656], [-1.07, 1.981, 16.658], [-1.98, 4.204, 17.301], [-6.153, 2.198, 17.31], [-10.257, 6.017, 17.3], [-12.39, 5.172, 18.23], [-8.213, 1.171, 18.179], [-4.053, 3.213, 18.249], [-0.832, 1.458, 18.97], [-9.144, 3.356, 18.965], [-4.96, 5.394, 18.932], [-11.557, 3.318, 19.517], [-7.367, 5.215, 19.496], [-3.236, 1.317, 19.584], [-2.11, 4.385, 20.878], [-10.39, 0.549, 20.697], [-6.247, 2.386, 20.74], [-11.532, 3.406, 21.933], [-7.438, 5.216, 21.927], [-3.213, 1.253, 22.027], [-0.808, 1.552, 22.629], [-9.127, 3.451, 22.53], [-5.101, 5.17, 22.686], [-12.267, 5.34, 23.218], [-8.211, 1.242, 23.228], [-4.253, 2.934, 23.358]]}, "structure_relaxed_in_r2scan": {"lattice_angstrom": [[0.0, 5.901, 0.0], [-12.467, 0.0, 0.0], [-1.56, 1.248, 42.908]], "species": ["Si", "Si", "Si", "Si", "Si", "Si", "Si", "Si", "Si", "Ba", "Ba", "Ba", "Ba", "As", "As", "As", "In", "In", "As", "Al", "Al", "As", "Al", "As", "As", "As", "As", "In", "In", "In", "Al", "Al", "Al", "As", "As", "As", "As", "As", "As", "In", "In", "In", "Al", "As", "Al", "As", "Al", "As", "As", "As", "As", "In", "In", "In", "Al", "As", "Al", "As", "Al", "As", "As", "As", "As", "In", "In", "In", "Al", "As", "Al", "As", "Al", "As", "As", "As", "As", "In", "In", "In", "Al", "As", "Al", "Al", "As", "As", "In", "As", "As", "In", "As", "In", "Ba", "As", "Ba", "Ba", "Ba", "Si", "Si", "Si", "Si", "Si", "Si", "Si", "Si", "Si", "Si", "Si", "Si", "Si", "Si", "Si", "Si", "Si", "Si", "Ba", "Ba", "Ba", "Si", "Si", "Si", "Si", "Si", "Si", "Si", "Si", "Si"], "cartesian_positions_angstrom": [[-8.722, 4.982, -18.705], [-0.612, 2.728, -18.517], [-4.608, 0.788, -18.482], [-7.787, 2.756, -18.107], [-11.786, 0.857, -17.904], [-3.878, 4.314, -17.89], [-9.384, 1.039, -17.357], [-5.498, 2.629, -17.129], [-1.85, 3.713, -16.772], [-10.974, 4.122, -16.368], [-6.63, 5.588, -15.942], [-2.213, 0.62, -15.568], [-10.342, 1.653, -14.057], [-4.269, 4.785, -13.601], [-12.252, 4.779, -13.532], [-8.596, 4.474, -13.55], [-1.997, 3.483, -13.55], [-6.329, 3.21, -13.227], [-2.027, 1.445, -11.662], [-4.125, 5.985, -11.47], [-12.4, 5.891, -11.369], [-6.297, 1.283, -11.478], [-8.411, 5.738, -11.399], [-10.351, 1.277, -11.143], [-4.146, 4.582, -9.407], [-0.043, 4.536, -9.312], [-8.254, 4.513, -9.279], [-2.094, 2.935, -9.447], [-6.204, 2.921, -9.371], [-10.38, 3.005, -9.249], [-4.139, 5.881, -7.287], [-0.021, 5.909, -7.266], [-8.298, 5.919, -7.258], [-2.093, 1.367, -7.315], [-6.203, 1.342, -7.275], [-10.395, 1.336, -7.227], [-8.311, 4.554, -5.194], [-4.156, 4.554, -5.194], [0.0, 4.554, -5.194], [-10.389, 2.951, -5.194], [-6.233, 2.951, -5.194], [-2.078, 2.951, -5.194], [-8.311, 0.0, -3.117], [-10.389, 1.348, -3.117], [-4.156, 0.0, -3.117], [-6.233, 1.348, -3.117], [0.0, 0.0, -3.117], [-2.078, 1.348, -3.117], [-8.311, 4.554, -1.039], [-4.156, 4.554, -1.039], [0.0, 4.554, -1.039], [-10.389, 2.951, -1.039], [-6.233, 2.951, -1.039], [-2.078, 2.951, -1.039], [-8.311, 0.0, 1.039], [-10.389, 1.348, 1.039], [-4.156, 0.0, 1.039], [-6.233, 1.348, 1.039], [0.0, 0.0, 1.039], [-2.078, 1.348, 1.039], [-8.311, 4.554, 3.117], [-4.156, 4.554, 3.117], [0.0, 4.554, 3.117], [-10.389, 2.951, 3.117], [-6.233, 2.951, 3.117], [-2.078, 2.951, 3.117], [-8.311, 0.0, 5.194], [-10.389, 1.348, 5.194], [-4.156, 0.0, 5.194], [-6.233, 1.348, 5.194], [0.0, 0.0, 5.194], [-2.078, 1.348, 5.194], [-12.433, 4.554, 7.257], [-4.208, 4.549, 7.272], [-8.313, 4.577, 7.29], [-2.09, 3.014, 7.175], [-10.342, 2.926, 7.312], [-6.285, 2.908, 7.318], [-12.383, 5.959, 9.294], [-2.131, 1.29, 9.232], [-4.33, 5.907, 9.354], [-8.283, 5.804, 9.467], [-10.326, 1.374, 9.444], [-6.309, 1.413, 9.459], [-2.199, 3.558, 10.5], [-12.458, 4.585, 11.333], [-4.256, 4.682, 11.522], [-10.258, 3.037, 11.52], [-8.215, 4.64, 11.632], [-6.255, 2.718, 11.854], [-1.875, 0.875, 12.588], [-11.174, 1.589, 13.634], [-7.995, 0.761, 14.379], [-4.192, 3.261, 14.677], [-12.081, 4.621, 14.732], [-2.744, 6.019, 15.856], [-7.003, 3.946, 15.933], [-11.086, 1.966, 16.019], [-5.17, 5.909, 16.629], [-9.328, 3.803, 16.665], [-1.084, 1.931, 16.613], [-2.0, 4.169, 17.256], [-6.159, 2.166, 17.272], [-10.26, 6.007, 17.272], [-12.38, 5.164, 18.221], [-8.196, 1.208, 18.203], [-4.061, 3.198, 18.23], [-0.835, 1.456, 18.948], [-9.136, 3.374, 19.001], [-4.949, 5.408, 18.952], [-11.58, 3.304, 19.548], [-7.344, 5.252, 19.528], [-3.227, 1.317, 19.584], [-2.129, 4.386, 20.817], [-10.403, 0.535, 20.737], [-6.249, 2.42, 20.76], [-11.569, 3.372, 21.992], [-7.409, 5.244, 21.969], [-3.223, 1.27, 22.049], [-0.817, 1.58, 22.66], [-9.111, 3.467, 22.485], [-5.032, 5.273, 22.662], [-12.397, 5.281, 23.266], [-8.185, 1.247, 23.252], [-4.128, 3.041, 23.357]]}}], "notes_on_the_results": {"notes": ["a negative interface energy may mean that the two crystals gain by reacting, or may come from where a free chemical potential was put in its range. The barrier is that of the arrangements found, and another search could give a different one", "the search could add or remove atoms at the chemical potentials given, as if from a reservoir, and the interface energy includes what that gained; had the two crystals been their only source, with pure elements left over or the alloy's proportions shifted, the same cells would give 0.02 J/m², or less if those elements reacted in turn"]}, "run_times": ["structure search with the learned potential PET-MAD (125 atoms): 788 s on 16 vCPUs (AMD EPYC).", "r²SCAN relaxation in our DFT code (125 atoms): 91 s on 16 vCPUs (AMD EPYC).", "r²SCAN single point in our DFT code (125 atoms): 282 s on 16 vCPUs (AMD EPYC)."]}